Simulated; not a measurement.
{"formula": "SmScO3", "space_group": "Pnma", "property": "effective masses", "method": {"name": "r²SCAN without spin–orbit coupling or phonons, as the bare bands' conductivity masses, averaged over each edge's carriers at 300 K", "program": "Our DFT code and BoltzTraP2 26.3.1", "known_error": "We have no test with 4f electrons in the core, and in our tests against HSE06 with spin–orbit coupling, r²SCAN's mean masses were 8% off for the electrons of 12 semiconductors and 13% off for the holes of nine, which were mostly too light."}, "notes": ["A carrier's mass is the harmonic mean over directions.", "The distance to the next band is the least at one k-point, among the states within 0.1 eV of the edge.", "Real 4f levels, which are left out, can lie within the gap, and then take the place of a band edge.", "The remaining notes are on the crystal's structure and ground state.", "Sm is calculated as trivalent, with its 4f electrons held in the core, so their moment and levels are left out. Its PAW file is pslibrary's, regenerated with an added f projector that was set by agreement with VASP.", "Sm's empty 4f level may really lie below the conduction band, and narrow the gap.", "The gap in r²SCAN is usually too narrow, unless a real 4f level lies inside it."], "caution": "The crystal's structure or ground state is in some doubt; see the notes after the results.", "values": {"electron_mass_mₑ": 2.3, "electron_masses_by_direction_mₑ": {"along b": 1.4, "along a": 2.8, "along c": 4.1}, "electron_density_of_states_mass_mₑ": 3.3, "effective_density_of_conduction_states_at_300_K_per_cm3": 1.5e+20, "conduction_bottom_at": "Γ", "distance_to_the_next_conduction_band_eV": 0.01, "hole_mass_mₑ": 1.9, "hole_masses_by_direction_mₑ": {"along b": 1.0, "along a": 3.4, "along c": 3.9}, "hole_density_of_states_mass_mₑ": 2.6, "effective_density_of_valence_states_at_300_K_per_cm3": 1.1e+20, "valence_top_at": "Γ", "distance_to_the_next_valence_band_eV": 0.0}, "structure": {"cell": {"a": 5.774, "b": 7.966, "c": 5.513}, "sites": [["Sm", "4c", 0.0603, 0.25, 0.4825], ["Sc", "4a", 0, 0, 0], ["O", "4c", 0.4542, 0.25, 0.6167], ["O", "8d", 0.1971, 0.5612, 0.6952]], "relaxed_in": "r²SCAN", "starting_structure": "a measured one from the Crystallography Open Database"}, "ground_state": {"method": "r²SCAN", "program": "our DFT code", "energy_above_hull_meV_per_atom": 0, "magnetic_order_without_4f_moments": "none"}, "notes_on_the_results": {"notes": ["The remaining notes are on the crystal's structure and ground state.", "Learned potentials relaxed some other structures of this formula and put them higher, and DFT didn't calculate them, so one may still be lower."]}, "run_times": {"this_property": ["Our DFT code, r²SCAN single point with band energies, 6 runs (20 atoms, 36 k-points): from 8 s (bands at 50 k-points) to 21 s (bands at 320 k-points) on 16 vCPUs (AMD EPYC), summing to 90 s.", "BoltzTraP2, band interpolation and Boltzmann transport (20 atoms, 14 bands, 608 irreducible k-points): 27 s on 4 vCPUs (AMD EPYC).", "Together these used 26 vCPU-minutes."]}}